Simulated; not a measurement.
{"formula": "Hf3Zr2Al", "space_group": "Cmmm", "property": "Bader charges", "method": {"name": "r²SCAN, with Bader's analysis of the density", "program": "our DFT code", "known_error": "In our tests on over 100 crystals, our DFT code's and VASP's mean charges of an element differed by 0.01 e in the median, and by about 0.3 e at most, in perchlorates, where our DFT code's match a calculation with all the electrons."}, "notes": ["A Bader charge is not an oxidation state: in a salt it's usually smaller, and in an alloy it also counts how the atoms share the space.", "Our own script averages the atoms' charges, and gives any maximum of the density on a bond between two like atoms of a non-metal or metalloid to those atoms.", "Electrons between the atoms, as in an electride, count as an atom's unless the density has a maximum there.", "The values leave out spin–orbit coupling."], "values": {"mean_charges_e": {"Hf": 0.05, "Zr": 0.46, "Al": -1.06}, "mean_basin_volumes_Å3": {"Hf": 22.1, "Zr": 19.6, "Al": 22.8}}, "structure": {"cell": {"a": 4.388, "b": 13.401, "c": 4.358}, "sites": [["Hf", "2a", 0, 0, 0], ["Hf", "4i", 0, 0.3374, 0], ["Zr", "4j", 0, 0.1624, 0.5], ["Al", "2c", 0.5, 0, 0.5]], "relaxed_in": "r²SCAN", "starting_structure": "a calculated one from the Alexandria database"}, "ground_state": {"method": "r²SCAN", "program": "our DFT code", "energy_above_hull_meV_per_atom": 69, "magnetic_order": "none"}, "run_times": {"this_property": ["Our DFT code, r²SCAN single point with Bader charges (6 atoms, 672 k-points): 49 s on 4 vCPUs (Intel Xeon)."]}}